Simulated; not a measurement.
{"formula": "ThAu", "space_group": "Cmcm", "property": "surface energy and work function", "of": {"face": "(0 1 0)", "termination": "Th, with Au at 0.77 Å beneath it as cut"}, "method": {"name": "r²SCAN on a slab", "program": "dft", "known_error": "In our r²SCAN tests on four faces of Fe and Ni, work functions were 0.25 to 1.0 eV too low, and Fe's mean surface energy matched measurement; other magnets' are untested."}, "notes": ["The slab was started in the crystal's magnetic order, and no other was tried at the face.", "The surface stress is rough: in our test on one face of a metal, it went from 0.8 to 1.9 N/m with the mesh and the thickness.", "The cut breaks 22.4 Th–Th (3.91 Å) and 11.2 Th–Au (3.26 Å) bonds per nm², for the two new faces together.", "The slab is bare and stoichiometric. A learned potential (PET-OMat) chose its cut and starting positions, from which r²SCAN relaxed it. A reconstruction may have been missed, and no other thickness was tried.", "The values leave out spin–orbit coupling."], "caution": "The crystal's structure or ground state is in some doubt; see the notes after the results.", "structure": {"cell": {"a": 3.891, "b": 11.809, "c": 4.588}, "sites": [["Th", "4c", 0, 0.1445, 0.25], ["Au", "4c", 0, 0.4209, 0.25]], "relaxed_in": "r²SCAN", "starting_structure": "a calculated one from the Materials Project", "slab": {"atoms": 12, "thickness_A": 17.7, "surface_cell": {"a": 3.89, "b": 4.59, "gamma": 90.0}}}, "values": {"surface_energy_J_per_m2": 1.0, "work_function_eV": 2.84, "tensile_surface_stress_averaged_over_directions_N_per_m": 0.9, "outer_atoms_move_out_from_slab_middle_A": {"Th": -0.19}}, "ground_state": {"method": "r²SCAN", "program": "dft", "energy_above_hull_meV_per_atom": 0, "magnetic_order": "ferromagnetic", "kind_of_order_is_decided_in_this_method": false}, "notes_on_the_results": {"notes": ["The remaining notes are on the crystal's structure and ground state.", "The magnetic order is undecided, since the lowest states are too close to rank with confidence. DFT often gives a metal weak moments that the real one lacks, so this one's may not be real."]}, "run_times": {"this_property": ["The learned potential PET-OMat, first guess at the structure, which DFT may not use (4 atoms): 11 s on 4 vCPUs (AMD EPYC).", "The learned potential PET-OMat, screening and relaxations of candidate slabs, 3 runs (at most 96 atoms): from 29 s (1 face) to 96 s (12 faces) on 16 vCPUs (AMD EPYC), summing to 2.8 min.", "r²SCAN relaxation in a fixed cell, 6 runs (12 atoms, spin-polarised, cell with vacuum): from 38 s (80 k-points, 5 steps) to 4.8 min (48 k-points, 7 steps) on 16 vCPUs, summing to 15 min.", "r²SCAN single point, 7 runs: from 24 s (12 atoms, 108 k-points, cell with vacuum) to 3.6 min (12 atoms, 108 k-points, spin-polarised, cell with vacuum) on 16 vCPUs, summing to 13 min.", "r²SCAN single point (4 atoms, 1,944 k-points): 62 s on 4 vCPUs (Intel Xeon).", "Together these used 8.3 vCPU-hours.", "These runs were for 4 cuts of its faces together."]}}